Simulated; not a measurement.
{"formula": "WO3", "space_group": "Pbcm", "property": "relaxed structure and ground state", "method": {"name": "B3LYP", "program": "dft", "in_general": "The crystal is relaxed with density functional theory in a plane-wave PAW code, using B3LYP, a hybrid functional that was fitted to molecules, with a fifth of exact exchange, with spin. DFT starts from a learned potential's guess (PET-MAD or PET-OMat) where that lies near the starting structure, and from the starting structure too where the guess goes far. A few collinear magnetic orders are tried wherever a moment survives, and the relaxation keeps the starting symmetry unless such an order lowers it. All this is at 0 K, for perfectly ordered crystals, without zero-point energy, spin–orbit coupling, a Hubbard U or long-range dispersion forces. Here r²SCAN relaxes each crystal first and searches its magnetic orders. B3LYP then relaxes it again on a coarser k-mesh, and its energy is corrected to the usual mesh by the change that r²SCAN shows between the two. In HSE06, where we tested it, that leaves an error of about 2 meV per atom in an insulator, and up to 20 in a metal. Where both functionals give a crystal no moments and a gap of over 0.15 eV, and r²SCAN shows that the coarser mesh displaces its structure, that is corrected in the same way."}, "structure": {"cell": {"a": 3.943, "b": 7.726, "c": 7.473}, "sites": [["W", "4d", 0.0617, 0.0306, 0.25], ["O", "4a", 0, 0, 0], ["O", "4d", 0.0082, 0.2587, 0.25], ["O", "4d", 0.4946, 0.5138, 0.25]], "relaxed_in": "B3LYP", "starting_structure": "a measured one from the Crystallography Open Database", "before_relaxation": {"space_group": "P2_1/c", "cell": {"a": 7.306, "b": 7.54, "c": 10.527, "beta": 133.06}, "sites": [["W", "4e", 0.0269, 0.0353, 0.2807], ["W", "4e", 0.4606, 0.5269, 0.7141], ["O", "4e", 0.0219, 0.2432, 0.7318], ["O", "4e", 0.2088, 0.016, 0.9944], ["O", "4e", 0.2219, 0.0383, 0.5046], ["O", "4e", 0.2813, 0.5364, 0.2839], ["O", "4e", 0.2919, 0.535, 0.7894], ["O", "4e", 0.4992, 0.7395, 0.2152]]}}, "values": {"volume_Å3_per_atom": 14.23, "density_g_per_cm3": 6.76, "formation_energy_eV_per_atom": -2.345, "band_gap_eV": 3.03, "least_direct_gap_eV": 3.03, "magnetic_order": "none"}, "measured": ["The calculation began from the structure of COD 2106382 (Loopstra and Rietveld, Acta Crystallographica B 25, 1420, 1969)."], "notes_on_the_results": {"notes": ["Relaxed WO₃: space group Pbcm, 16 atoms in the primitive cell, 14.23 Å³ per atom, 6.76 g/cm³", "The crystal began in space group P2_1/c with 32 atoms in the primitive cell, and ended within 0.03 Å of this higher symmetry.", "Neighbours: W has 6 O at 1.75 to 2.20 Å [WO₆ octahedron, uneven bonds, angles 79 to 101°]. O1 has 2 W at 1.90 Å (180° apart). O2 has 2 W at 1.77 and 2.12 Å (179° apart). O3 has 2 W at 1.75 and 2.20 Å (172° apart). The shortest W–W distance is 3.80 Å.", "The strongest bonds, judged by their lengths, form a three-dimensional network, which would be layers without the W–O bonds of 2.20 Å or more.", "DFT ends in this structure both from the starting structure and from a learned potential's guess. Those two relaxations were in r²SCAN, from whose result B3LYP went on.", "Formation energy: −2.345 eV per atom, from bcc W (space group Im-3m) and O₂ molecules.", "Magnetism: no moments.", "r²SCAN had relaxed the crystal to 13.41 Å³ per atom.", "Band gap (B3LYP): 3.03 eV, direct, at Γ. The valence bands are as high at the zone-boundary point k = (0.5, 0, 0), to within 0.01 eV. On this structure r²SCAN's gap is 1.78 eV, and direct. Here k is in the reciprocal axes of the conventional cell."]}, "run_times": {"this_calculation": ["The learned potential PET-MAD, first guess at the structure, which DFT may not use (32 atoms): 19 s on 4 vCPUs (Intel Xeon).", "r²SCAN single point, 5 runs: from 7 s (32 atoms, 24 k-points, spin-polarised) to 29 s (32 atoms, 90 k-points) on 16 vCPUs, summing to 87 s.", "r²SCAN single point (32 atoms, 16 k-points): 20 s on 4 vCPUs (Intel Xeon).", "r²SCAN relaxation, 2 runs (32 atoms, 3×3×3 k-mesh): 10 s (6 steps) and 35 s (9 steps) on 16 vCPUs (Intel Xeon).", "B3LYP relaxation (32 atoms, 16 k-points, 8 steps): 5.1 min on 16 vCPUs (Intel Xeon).", "r²SCAN single point with band energies (16 atoms, 54 k-points, bands at 94 k-points): 23 s on 16 vCPUs (Intel Xeon).", "r²SCAN single point with band energies (16 atoms, 54 k-points, bands at 20 k-points): 12 s on 4 vCPUs (Intel Xeon).", "B3LYP single point (16 atoms, 54 k-points): 37 s on 16 vCPUs (Intel Xeon).", "Together these used 2.3 vCPU-hours."]}}